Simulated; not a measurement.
{"formula": "RbK3Zn2H8", "space_group": "P-3m1", "property": "spin–orbit splittings at the band edges", "method": {"name": "r²SCAN with spin–orbit coupling", "program": "dft", "known_error": "In our tests on 11 semiconductors with no atom heavier than tellurium, r²SCAN's split-off energies were typically 5% under the measured ones (in Carrier and Wei, arXiv:cond-mat/0403409), while its gaps are usually too narrow, and its spin splittings have had only one test against measurement (Sakano et al., arXiv:1205.3005)."}, "notes": ["The bands, and so the gap, were made self-consistent with spin–orbit coupling, with no atom moved.", "The crystal has an inversion, which with time reversal keeps every level twofold, so no band's spins are split.", "The remaining notes are on the crystal's structure and ground state.", "The gap in r²SCAN is typically 20 to 30% too narrow, by our tests."], "values": {"r²SCAN_gap_without_the_coupling_eV": 3.59, "r²SCAN_gap_with_the_coupling_eV": 3.59, "valence_top_at": "Γ", "conduction_bottom_at": "Γ", "valence_spin_splitting_meV": 0, "valence_spin_splitting_coefficient_α_eV_Å": 0, "conduction_spin_splitting_meV": 0, "conduction_spin_splitting_coefficient_α_eV_Å": 0}, "structure": {"cell": {"a": 5.745, "c": 9.201}, "sites": [["Rb", "1a", 0, 0, 0], ["K", "1b", 0, 0, 0.5], ["K", "2d", "1/3", "2/3", 0.2657], ["Zn", "2d", "1/3", "2/3", 0.7131], ["H", "2d", "1/3", "2/3", 0.5371], ["H", "6i", 0.1773, 0.8227, 0.7689]], "relaxed_in": "r²SCAN", "starting_structure": "a calculated one from the Alexandria database"}, "ground_state": {"method": "r²SCAN", "program": "dft", "energy_above_hull_meV_per_atom": 53, "magnetic_order": "none"}, "notes_on_the_results": {"notes": ["Without the coupling, neither edge is a threefold level that lies clear of the other bands, so no split-off energy is given."]}, "run_times": {"this_property": ["r²SCAN+SOC single point with band energies (14 atoms, 48 k-points, with a search for the band edges over many further k-points): 8 s on 16 vCPUs (Intel Xeon)."]}}